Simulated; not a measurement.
{"formula": "Mg(NO3)2·2H2O", "space_group": "P2_1/c", "property": "phonon spectrum", "method": {"name": "harmonic phonons by finite displacements in r²SCAN+rVV10", "program": "The DFT code for the forces and phonopy 4.13 for the interpolation, with our own scripts for the force constants and sums", "known_error": "In our tests of r²SCAN on insulators without moments, the highest optical frequency at Γ, without any longitudinal shift, was typically 1.3% from the measured one (91 crystals) and the entropy at 298 K 1.2% (62), with nine in ten within about 6 and 4%, but one soft polar mode was 30% too low."}, "notes": ["The force constants are from frozen waves at 8 distinct wavevectors, on a superlattice that is at least 11 Å across.", "The LO–TO splitting is from Born charges and ε∞ found by perturbation theory with r²SCAN.", "The optical frequencies at Γ are without the shift of the longitudinal modes.", "The sums over the modes are given whether or not the crystal survives to each temperature, and leave out anharmonicity and thermal expansion.", "An instability between the calculated wavevectors could be missed, as could a weak one to a uniform strain.", "The Debye temperature is that of a Debye spectrum with the same mean frequency, and can lie far from the usual one, which rests on the sound waves.", "The dispersion's lines are in the reciprocal axes of the conventional cell, and run from Γ up to the wave that doubles the primitive cell. A point with * is interpolated, which is least sure for the lowest branches, and can make a real mode imaginary. At ζ = 0 the longitudinal modes have their shift for that direction.", "Wavevectors q are in the reciprocal axes of the conventional cell.", "The remaining notes are on the crystal's structure and ground state.", "The gap in r²SCAN+rVV10 is typically 20 to 30% too narrow, by our tests."], "caution": "Some of these results are doubtful; see the notes after them.", "structure": {"cell": {"a": 5.682, "b": 5.862, "c": 8.504, "beta": 91.21}, "sites": [["Mg", "2a", 0, 0, 0], ["N", "4e", 0.2508, 0.1543, 0.3025], ["H", "4e", 0.3261, 0.7003, 0.0971], ["H", "4e", 0.3963, 0.7009, 0.4384], ["O", "4e", 0.0605, 0.1144, 0.2311], ["O", "4e", 0.2592, 0.7409, 0.4988], ["O", "4e", 0.2481, 0.2314, 0.9275], ["O", "4e", 0.4413, 0.0825, 0.2537]], "relaxed_in": "r²SCAN+rVV10", "starting_structure": "a calculated one from the Materials Project"}, "values": {"has_imaginary_modes": false, "highest_frequency_cm-1": 3693, "optical_frequencies_at_gamma_cm-1": [66, 106, 108, 108, 109, 125, 127, 128, 134, 140, 146, 149, 151, 162, 166, 173, 184, 188, 188, 192, 201, 207, 210, 213, 217, 227, 232, 245, 250, 254, 259, 315, 320, 340, 355, 357, 358, 385, 389, 399, 413, 482, 485, 614, 624, 651, 654, 671, 694, 698, 713, 736, 737, 738, 742, 762, 764, 765, 768, 811, 812, 813, 817, 1106, 1107, 1108, 1108, 1378, 1381, 1398, 1413, 1421, 1456, 1459, 1464, 1650, 1653, 1656, 1661, 3585, 3589, 3590, 3593, 3667, 3673, 3675, 3683], "highest_longitudinal_frequency_at_gamma_cm-1": 3693, "frequencies_at_zone_boundary_cm-1": {"q = (0, 0, 1/2)": [55, 55, 68, 68, 86, 86, 101, 101, 121, 121, 123, 123, 145, 145, 155, 155, 169, 169, 183, 183, 187, 187, 197, 197, 217, 217, 219, 219, 228, 228, 240, 240, 258, 258, 322, 322, 354, 354, 359, 359, 392, 392, 422, 422, 486, 486, 620, 620, 653, 653, 695, 695, 710, 710, 737, 737, 739, 739, 764, 764, 766, 766, 811, 811, 817, 817, 1107, 1107, 1108, 1108, 1399, 1399, 1402, 1402, 1459, 1459, 1462, 1462, 1650, 1650, 1661, 1661, 3587, 3587, 3598, 3598, 3671, 3671, 3684, 3684], "q = (1/2, 0, 0)": [57, 79, 85, 88, 92, 97, 109, 113, 120, 131, 136, 137, 137, 148, 150, 159, 161, 170, 176, 177, 178, 184, 187, 195, 203, 210, 211, 215, 216, 224, 229, 234, 261, 277, 321, 325, 357, 359, 372, 373, 373, 385, 392, 396, 483, 490, 609, 627, 660, 666, 672, 676, 704, 717, 736, 737, 740, 740, 762, 764, 765, 767, 811, 812, 813, 815, 1106, 1107, 1107, 1108, 1385, 1391, 1420, 1430, 1449, 1454, 1479, 1484, 1648, 1650, 1658, 1675, 3585, 3587, 3592, 3599, 3668, 3675, 3680, 3684], "q = (1/2, 0, 1/2)": [64, 64, 95, 95, 98, 98, 105, 105, 123, 123, 134, 134, 145, 145, 157, 157, 164, 164, 173, 173, 187, 187, 192, 192, 197, 197, 210, 210, 228, 228, 238, 238, 264, 264, 331, 331, 357, 357, 368, 368, 379, 379, 391, 391, 486, 486, 620, 620, 663, 663, 675, 675, 711, 711, 738, 738, 738, 738, 764, 764, 766, 766, 811, 811, 814, 814, 1107, 1107, 1107, 1107, 1403, 1403, 1413, 1413, 1458, 1458, 1474, 1474, 1649, 1649, 1666, 1666, 3585, 3585, 3596, 3596, 3672, 3672, 3682, 3682], "q = (0, 1/2, 0)": [66, 66, 82, 82, 99, 99, 110, 110, 129, 129, 138, 138, 144, 144, 152, 152, 165, 165, 168, 168, 180, 180, 196, 196, 209, 209, 213, 213, 229, 229, 245, 245, 254, 254, 319, 319, 348, 348, 364, 364, 384, 384, 401, 401, 489, 489, 648, 648, 669, 669, 676, 676, 725, 725, 737, 737, 740, 740, 765, 765, 765, 765, 813, 813, 817, 817, 1107, 1107, 1108, 1108, 1381, 1381, 1419, 1419, 1438, 1438, 1455, 1455, 1646, 1646, 1663, 1663, 3587, 3587, 3592, 3592, 3670, 3670, 3679, 3679], "q = (0, 1/2, 1/2)": [70, 70, 77, 77, 97, 97, 111, 111, 114, 114, 140, 140, 155, 155, 158, 158, 164, 164, 176, 176, 183, 183, 189, 189, 203, 203, 215, 215, 228, 228, 240, 240, 262, 262, 317, 317, 344, 344, 364, 364, 394, 394, 395, 395, 489, 489, 648, 648, 657, 657, 699, 699, 707, 707, 738, 738, 738, 738, 763, 763, 767, 767, 811, 811, 818, 818, 1106, 1106, 1108, 1108, 1393, 1393, 1421, 1421, 1436, 1436, 1452, 1452, 1646, 1646, 1663, 1663, 3587, 3587, 3592, 3592, 3673, 3673, 3678, 3678], "q = (1/2, 1/2, 0)": [82, 82, 101, 101, 111, 111, 118, 118, 131, 131, 139, 139, 148, 148, 154, 154, 164, 164, 172, 172, 177, 177, 189, 189, 190, 190, 207, 207, 226, 226, 230, 230, 256, 256, 330, 330, 358, 358, 365, 365, 377, 377, 396, 396, 488, 488, 636, 636, 666, 666, 681, 681, 722, 722, 736, 736, 740, 740, 764, 764, 766, 766, 812, 812, 812, 812, 1106, 1106, 1108, 1108, 1379, 1379, 1419, 1419, 1447, 1447, 1474, 1474, 1646, 1646, 1663, 1663, 3589, 3589, 3591, 3591, 3672, 3672, 3679, 3679], "q = (1/2, 1/2, 1/2)": [87, 87, 92, 92, 100, 100, 124, 124, 132, 132, 140, 140, 148, 148, 156, 156, 161, 161, 176, 176, 183, 183, 184, 184, 202, 202, 207, 207, 219, 219, 225, 225, 259, 259, 323, 323, 357, 357, 367, 367, 380, 380, 396, 396, 488, 488, 635, 635, 662, 662, 688, 688, 716, 716, 738, 738, 739, 739, 763, 763, 766, 766, 811, 811, 813, 813, 1106, 1106, 1108, 1108, 1400, 1400, 1403, 1403, 1459, 1459, 1461, 1461, 1645, 1645, 1663, 1663, 3588, 3588, 3591, 3591, 3673, 3673, 3679, 3679]}, "dispersion_cm-1": {"(ζ, 0, 0)": {"ζ = 0": [0, 0, 0, 66, 106, 108, 108, 109, 125, 127, 128, 134, 146, 149, 151, 151, 166, 173, 173, 184, 188, 188, 193, 201, 207, 210, 213, 217, 232, 232, 249, 250, 254, 259, 315, 325, 340, 355, 357, 359, 389, 399, 409, 413, 482, 489, 618, 624, 651, 654, 676, 694, 698, 713, 736, 737, 738, 742, 762, 764, 765, 768, 811, 813, 813, 817, 1106, 1107, 1108, 1108, 1381, 1393, 1398, 1421, 1456, 1459, 1464, 1493, 1651, 1653, 1661, 1678, 3585, 3590, 3593, 3599, 3667, 3675, 3683, 3684], "ζ = 1/4*": [37, 50, 71, 82, 95, 101, 107, 119, 121, 126, 132, 136, 140, 145, 148, 156, 166, 168, 171, 178, 187, 191, 196, 196, 202, 208, 212, 217, 223, 227, 236, 242, 262, 271, 318, 325, 345, 358, 359, 364, 387, 395, 401, 404, 482, 489, 614, 625, 657, 657, 675, 686, 701, 716, 736, 737, 739, 741, 762, 764, 765, 768, 811, 812, 813, 816, 1106, 1107, 1108, 1108, 1383, 1392, 1409, 1430, 1445, 1460, 1470, 1491, 1648, 1652, 1661, 1677, 3585, 3588, 3593, 3599, 3668, 3675, 3682, 3684], "ζ = 1/2": [57, 79, 85, 88, 92, 97, 109, 113, 120, 131, 136, 137, 137, 148, 150, 159, 161, 170, 176, 177, 178, 184, 187, 195, 203, 210, 211, 215, 216, 224, 229, 234, 261, 277, 321, 325, 357, 359, 372, 373, 373, 385, 392, 396, 483, 490, 609, 627, 660, 666, 672, 676, 704, 717, 736, 737, 740, 740, 762, 764, 765, 767, 811, 812, 813, 815, 1106, 1107, 1107, 1108, 1385, 1391, 1420, 1430, 1449, 1454, 1479, 1484, 1648, 1650, 1658, 1675, 3585, 3587, 3592, 3599, 3668, 3675, 3680, 3684]}, "(0, ζ, 0)": {"ζ = 0": [0, 0, 0, 66, 106, 108, 108, 109, 125, 127, 128, 137, 140, 147, 149, 151, 162, 166, 173, 184, 188, 188, 192, 204, 207, 210, 213, 217, 227, 236, 245, 250, 254, 259, 316, 320, 355, 356, 357, 358, 385, 389, 399, 415, 485, 492, 614, 651, 654, 671, 681, 698, 713, 733, 737, 737, 738, 742, 762, 764, 767, 768, 812, 813, 817, 817, 1106, 1107, 1108, 1108, 1378, 1381, 1398, 1413, 1439, 1456, 1464, 1469, 1651, 1653, 1656, 1661, 3585, 3589, 3590, 3595, 3667, 3673, 3675, 3684], "ζ = 1/4*": [35, 46, 58, 78, 90, 106, 113, 114, 127, 130, 134, 139, 143, 147, 149, 155, 158, 163, 166, 180, 185, 186, 191, 206, 206, 209, 213, 219, 222, 239, 239, 248, 254, 258, 318, 320, 349, 355, 358, 362, 383, 388, 400, 409, 487, 491, 626, 655, 662, 673, 673, 689, 718, 730, 737, 737, 740, 741, 763, 764, 766, 767, 813, 813, 817, 817, 1106, 1107, 1108, 1108, 1380, 1381, 1403, 1420, 1434, 1454, 1457, 1463, 1648, 1650, 1660, 1663, 3585, 3589, 3590, 3594, 3668, 3672, 3677, 3682], "ζ = 1/2": [66, 66, 82, 82, 99, 99, 110, 110, 129, 129, 138, 138, 144, 144, 152, 152, 165, 165, 168, 168, 180, 180, 196, 196, 209, 209, 213, 213, 229, 229, 245, 245, 254, 254, 319, 319, 348, 348, 364, 364, 384, 384, 401, 401, 489, 489, 648, 648, 669, 669, 676, 676, 725, 725, 737, 737, 740, 740, 765, 765, 765, 765, 813, 813, 817, 817, 1107, 1107, 1108, 1108, 1381, 1381, 1419, 1419, 1438, 1438, 1455, 1455, 1646, 1646, 1663, 1663, 3587, 3587, 3592, 3592, 3670, 3670, 3679, 3679]}, "(0, 0, ζ)": {"ζ = 0": [0, 0, 0, 66, 106, 108, 108, 112, 125, 127, 128, 134, 140, 146, 149, 151, 165, 166, 173, 184, 188, 190, 192, 201, 207, 210, 213, 217, 231, 232, 245, 250, 254, 259, 315, 327, 340, 355, 357, 380, 389, 399, 413, 427, 482, 489, 616, 624, 651, 654, 694, 698, 704, 713, 736, 737, 738, 742, 762, 764, 765, 768, 811, 813, 815, 817, 1106, 1107, 1108, 1108, 1381, 1398, 1401, 1421, 1456, 1459, 1462, 1464, 1651, 1653, 1659, 1661, 3585, 3590, 3593, 3602, 3667, 3675, 3683, 3685], "ζ = 1/4*": [31, 34, 43, 69, 93, 104, 108, 113, 113, 122, 126, 131, 142, 147, 153, 154, 161, 169, 179, 183, 189, 192, 194, 200, 203, 215, 215, 216, 230, 234, 241, 248, 253, 260, 317, 326, 344, 356, 357, 372, 390, 396, 416, 425, 483, 488, 617, 622, 652, 653, 695, 697, 706, 713, 736, 738, 738, 741, 763, 765, 765, 768, 811, 812, 816, 817, 1106, 1107, 1108, 1108, 1387, 1399, 1400, 1415, 1457, 1460, 1462, 1463, 1650, 1652, 1660, 1661, 3585, 3589, 3595, 3601, 3669, 3674, 3683, 3684], "ζ = 1/2": [55, 55, 68, 68, 86, 86, 101, 101, 121, 121, 123, 123, 145, 145, 155, 155, 169, 169, 183, 183, 187, 187, 197, 197, 217, 217, 219, 219, 228, 228, 240, 240, 258, 258, 322, 322, 354, 354, 359, 359, 392, 392, 422, 422, 486, 486, 620, 620, 653, 653, 695, 695, 710, 710, 737, 737, 739, 739, 764, 764, 766, 766, 811, 811, 817, 817, 1107, 1107, 1108, 1108, 1399, 1399, 1402, 1402, 1459, 1459, 1462, 1462, 1650, 1650, 1661, 1661, 3587, 3587, 3598, 3598, 3671, 3671, 3684, 3684]}}, "density_of_states": {"bin_width_cm-1": 200, "percent_of_modes": [27, 21, 3, 18, 4, 4, 2, 7, 4, 0, 0, 0, 0, 0, 0, 0, 0, 4, 5]}, "mean_frequency_cm-1": 849, "mean_frequency_by_element_cm-1": {"Mg": 318, "N": 953, "H": 1678, "O": 475}, "debye_temperature_of_the_mean_frequency_K": 1628, "widest_gap_cm-1": 1904, "branch_groups": [{"branches": 34, "range_cm-1": [0, 277], "kinetic_energy_percent": {"O": 81}}, {"branches": 10, "range_cm-1": [315, 433], "kinetic_energy_percent": {"H": 36, "O": 35, "Mg": 27}}, {"branches": 2, "range_cm-1": [481, 494], "kinetic_energy_percent": {"Mg": 51, "O": 43}}, {"branches": 12, "range_cm-1": [609, 742], "kinetic_energy_percent": {"H": 60, "O": 36}}, {"branches": 4, "range_cm-1": [762, 769], "kinetic_energy_percent": {"O": 90}}, {"branches": 4, "range_cm-1": [811, 818], "kinetic_energy_percent": {"N": 73, "O": 25}}, {"branches": 4, "range_cm-1": [1105, 1108], "kinetic_energy_percent": {"O": 100}}, {"branches": 8, "range_cm-1": [1378, 1493], "kinetic_energy_percent": {"N": 69, "O": 29}}, {"branches": 4, "range_cm-1": [1645, 1680], "kinetic_energy_percent": {"H": 90}}, {"branches": 4, "range_cm-1": [3584, 3614], "kinetic_energy_percent": {"H": 95}}, {"branches": 4, "range_cm-1": [3667, 3693], "kinetic_energy_percent": {"H": 94}}], "zero_point_energy_meV_per_atom": 157.8, "vibrational_free_energy_meV_per_atom": {"50 K": 158, "100 K": 156, "200 K": 149, "298 K": 136, "600 K": 69, "1000 K": -63}, "vibrational_entropy_J_per_K_mol_atoms": {"50 K": 1.1, "100 K": 4.1, "200 K": 10.2, "298 K": 15.1, "600 K": 26.6, "1000 K": 36.7}, "isochoric_heat_capacity_J_per_K_mol_atoms": {"50 K": 2.5, "100 K": 6.5, "200 K": 11.0, "298 K": 13.9, "600 K": 18.6, "1000 K": 21.2}, "isochoric_specific_heat_at_298_K_J_per_g_K": 1.13, "mean_on_site_force_constant_N_per_m": {"Mg": 177, "N": 968, "H": 282, "O": 450}, "rms_displacement_along_one_axis_at_298_K_Å": {"Mg": 0.106, "N": 0.11, "H": 0.207, "O": 0.132}, "rms_displacement_along_one_axis_at_0_K_Å": {"Mg": 0.056, "N": 0.056, "H": 0.156, "O": 0.07}, "rms_displacement_by_axis_at_298_K_Å": {"Mg": {"a": 0.098, "b": 0.114, "c": 0.105}, "N": {"a": 0.111, "b": 0.114, "c": 0.105}, "H": {"a": 0.196, "b": 0.214, "c": 0.211}, "O": {"a": 0.12, "b": 0.147, "c": 0.128}}}, "ground_state": {"method": "r²SCAN+rVV10", "program": "dft", "energy_above_hull_meV_per_atom": 0, "magnetic_order": "none"}, "notes_on_the_results": {"notes": ["The zone's boundary is listed only where a wave doubles the cell. The softest mode there has 73% of its kinetic energy on O and 16% on N.", "The displacements are rough, since they rest on long waves that slide layers, chains or molecules past one another."]}, "run_times": {"this_property": ["r²SCAN+rVV10 single point (30 atoms, 32 k-points): 17 s on 4 vCPUs (AMD EPYC).", "r²SCAN+rVV10 single point, 214 runs: from 5 s (30 atoms, 32 k-points) to 22 s (60 atoms, 16 k-points) on 16 vCPUs, summing to 45 min.", "r²SCAN DFPT permittivity and Born charges with their ground state (30 atoms, 36 k-points, further k-points of its own for the field's response): 15 s on 16 vCPUs (AMD EPYC).", "phonopy, phonon spectrum and thermal properties from given force constants (30 atoms): 26 s on 4 vCPUs (Intel Xeon).", "phonopy, phonon density of states from given force constants (30 atoms): 7 s on 4 vCPUs (Intel Xeon).", "phonopy, phonon dispersion from given force constants (30 atoms): 2 s on 4 vCPUs (Intel Xeon).", "Together these used 12 vCPU-hours."]}}